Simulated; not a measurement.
{"formula": "Ni2Mn3Ti(PO4)6", "space_group": "P1", "property": "refractive index and optical absorption", "method": {"name": "r²SCAN+U by independent particles, moved to HSE06's gap, without excitons, local fields, phonons or spin–orbit coupling", "program": "dft", "known_error": "We have no test on magnets, and in our tests on 54 other crystals with direct gaps over 1.2 eV, it missed the refractive index measured below the gap by 3% on average."}, "notes": ["The onsets share the error of HSE06's gap. In our tests on 44 magnetic insulators of 3d metals, HSE06 missed the measured gap, mostly an edge of absorption, by 0.7 eV on average, and was usually too wide.", "Coordinates of k are in the reciprocal axes of the conventional cell.", "The remaining notes are on the crystal's structure and ground state.", "In our tests on oxides, the gap in r²SCAN with a U missed measured ones by 0.5 eV on average, and was about as often too wide as too narrow.", "r²SCAN+U can choose the wrong magnetic order, or give one to a crystal that really has none.", "With a U, an order of the d orbitals can distort a crystal far more than it really does."], "caution": "Some of these results are doubtful; see the notes after them.", "values": {"refractive_index_at_long_wavelengths": 1.91, "electronic_permittivity": 3.66, "refractive_index_at_589_nm": 2.09, "refractive_index_at_589_nm_by_polarisation": {"at 8° from b": 2.0, "at 8° from a": 2.03, "perpendicular to the ab plane": 2.25}, "birefringence_at_long_wavelengths": 0.061, "birefringence_at_589_nm": 0.247, "abbe_number": null, "onset_of_direct_absorption_at_1_per_μm_eV": 2.34, "onset_above_band_gap_eV": 0.22, "onset_of_direct_absorption_at_10_per_μm_eV": 2.44, "direct_absorption_at_589_nm_per_μm": 0, "efficiency_of_an_ideal_solar_cell_0.5_μm_thick_by_direct_absorption_percent": 13.5}, "structure": {"cell": {"a": 8.231, "b": 8.434, "c": 8.445, "alpha": 119.89, "beta": 118.56, "gamma": 90.02}, "sites": [["Ni", "1a", 0, 0, 0], ["Ni", "1a", 0.4985, 0.4974, 0.9942], ["Mn", "1a", 0.1394, 0.855, 0.71], ["Mn", "1a", 0.3644, 0.6415, 0.2855], ["Mn", "1a", 0.6426, 0.357, 0.716], ["Ti", "1a", 0.8549, 0.1386, 0.2838], ["P", "1a", 0.0424, 0.2432, 0.7841], ["P", "1a", 0.2534, 0.457, 0.4973], ["P", "1a", 0.4516, 0.9617, 0.2166], ["P", "1a", 0.5467, 0.0445, 0.7933], ["P", "1a", 0.7517, 0.5435, 0.5031], ["P", "1a", 0.955, 0.7414, 0.1953], ["O", "1a", 0.0541, 0.0815, 0.8238], ["O", "1a", 0.0948, 0.257, 0.3239], ["O", "1a", 0.1176, 0.6792, 0.1696], ["O", "1a", 0.1909, 0.6168, 0.6217], ["O", "1a", 0.2396, 0.3974, 0.9391], ["O", "1a", 0.2523, 0.9463, 0.0495], ["O", "1a", 0.3146, 0.4911, 0.3718], ["O", "1a", 0.3835, 0.0091, 0.8205], ["O", "1a", 0.417, 0.4405, 0.681], ["O", "1a", 0.4531, 0.7627, 0.1824], ["O", "1a", 0.5029, 0.1217, 0.444], ["O", "1a", 0.5222, 0.8917, 0.5842], ["O", "1a", 0.5581, 0.2467, 0.8272], ["O", "1a", 0.5902, 0.5491, 0.3127], ["O", "1a", 0.6081, 0.0072, 0.1821], ["O", "1a", 0.6832, 0.501, 0.6206], ["O", "1a", 0.7481, 0.0731, 0.9816], ["O", "1a", 0.7517, 0.5788, 0.0116], ["O", "1a", 0.8272, 0.3852, 0.3957], ["O", "1a", 0.8834, 0.316, 0.8167], ["O", "1a", 0.9113, 0.7412, 0.6838], ["O", "1a", 0.9349, 0.9057, 0.1573], ["O", "1a", 0.9778, 0.7975, 0.4047], ["O", "1a", 0.9825, 0.1638, 0.5498]], "relaxed_in": "r²SCAN+U (U = 2.4 eV on Ni, 1.7 eV on Mn and 1.4 eV on Ti)", "starting_structure": "a calculated one from the Materials Project"}, "ground_state": {"method": "r²SCAN+U", "program": "dft", "energy_above_hull_meV_per_atom": 42, "magnetic_order": "ferrimagnetic"}, "notes_on_the_results": {"notes": ["Every transition is moved up by 1.32 eV, which makes the least direct gap 2.21 eV, as in HSE06. The band gap in HSE06 is 2.12 eV, and without phonons nothing is absorbed between the two.", "The transition across r²SCAN+U's least direct gap, at a point near k = (0, 0, 0.32), is forbidden or nearly so: its Kane energy 2|p|²/m is under 0.01 eV. No transition at that point up to 3.0 eV higher has a mean Kane energy of 1 eV.", "The polarisations' onsets lie close together: their spread, from where one reaches 1 per μm to where all do, is 0.05 eV.", "Up to 9 eV, the mean ε₂, smoothed by 0.1 eV, has peaks of 2.4 at 2.5 eV, 2.6 at 5.7 eV, 2.4 at 6.4 eV and 1.9 at 7.5 eV.", "The mean index rises by 0.0826 from 656 to 486 nm, for an Abbe number of 13.3, which doesn't count, since the crystal absorbs at or near those wavelengths.", "Sunlight (AM1.5G) offers 12.1 mA/cm² above the band gap of 2.12 eV, of which a film 500 nm thick on a mirror, with no reflection at its front, absorbs 8.1 by direct transitions. With only the radiative loss of a perfect absorber with that gap, a film's efficiency would be 13.5%. That is as uncertain as the absorption near the edge.", "The shift exceeds the gap that it corrects, so the strength of the absorption near the edge is uncertain. Where that absorption is strong, the index is uncertain too, even at long wavelengths. In a magnet one shift for all transitions is crude, and those within an ion's own shell, which colour many such crystals, are missing.", "The remaining notes are on the crystal's structure and ground state.", "The crystal's relaxation began in space group R3 with 36 atoms in the primitive cell, and didn't keep that symmetry."]}, "run_times": {"this_property": ["HSE06 single point with band energies (36 atoms, 3×3×3 k-mesh, bands at 10 k-points, spin-polarised): 4.9 min on 32 vCPUs (Intel Xeon).", "r²SCAN+U single point with independent-particle optics (36 atoms, 144 k-points, 36-point k-mesh for the optics, 264 bands, k·p interpolation between the k-points, spin-polarised): 4.4 min on 16 vCPUs (AMD EPYC).", "r²SCAN+U single point with independent-particle optics (36 atoms, 144 k-points, 1 k-point for the optics, 75 empty bands, spin-polarised): 8.7 min on 16 vCPUs (AMD EPYC).", "Together these used 6.1 vCPU-hours."]}}